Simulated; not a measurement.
{"formula": "K2CO3", "space_group": "P6_3/mmc", "property": "relaxed structure and formation energy", "method": {"name": "r²SCAN", "program": "dft", "known_error": "On oxides and halides in our tests, it missed measured formation enthalpies by 0.07 eV per atom and volumes by 1% on average. Its competing phases and elements may have used any of our builds. Put on one zero, their energies agreed within 0.13 meV per atom in nine of ten, but about one magnetic run in fifty ended in another state."}, "notes": ["A learned potential took the relaxation's first steps, and DFT finished it. No distortion of lower symmetry was looked for, except any that an order of spins or orbitals brings, so the crystal may be unstable against one.", "The hull is built from a list of measured and predicted phases of these elements, in the same method. Most of those were relaxed by a learned potential and then loosely by DFT, which in a few left the potential's cell as it was.", "A label such as K1 counts that element's sites, in the structure's order.", "The formation energy is relative to bcc K, graphite and O₂ molecules.", "A real form can lie above another if it is made at high pressure or temperature. DFT can also misrank two forms, as r²SCAN puts rutile above anatase, and hcp Co above bcc.", "The gap in r²SCAN is typically 20 to 30% too narrow, by our tests."], "caution": "Some of these results are doubtful; see the notes after them.", "values": {"formation_energy_eV_per_atom": -1.899, "energy_above_hull_meV_per_atom": 15, "cohesive_energy_eV_per_atom": 4.87, "band_gap_eV": 4.08, "gap_is_direct": true, "least_direct_gap_eV": 4.08, "density_g_per_cm3": 2.35, "volume_Å3_per_atom": 16.24, "magnetic_order": "none", "dimensions_of_bonding": 3, "is_polar": false, "nearest_neighbours_Å": {"C–O": 1.29, "K–O": 2.65}, "neighbours": {"K1": "6 O at 2.65 Å [KO₆ octahedron, angles 83 to 97°]", "K2": "6 O at 2.89 Å and 5 C (3 at 3.31 and 2 at 3.41 Å)", "C": "3 O at 1.29 Å and 5 K (3 at 3.31 and 2 at 3.41 Å)", "O": "1 C at 1.29 Å and 4 K (2 at 2.65 and 2 at 2.89 Å)"}, "shortest_distances_of_other_pairs_Å": {"K–K": 3.41}, "lowest_mixture_of_other_formulas": [{"formula": "K2C2O5", "space_group": "P2_1", "share_of_atoms": 0.5, "formation_energy_eV_per_atom": -1.768, "structure_is_from": "our own calculations"}, {"formula": "K4CO4", "space_group": "P4_2/nmc", "share_of_atoms": 0.5, "formation_energy_eV_per_atom": -1.524, "structure_is_from": "the Materials Project"}], "energy_above_that_mixture_meV_per_atom": -254}, "measured": ["The measured melting point is 1174 K (quoted by Wang et al., Scientific Reports, 2020).", "The measured heat of fusion is 4.6 kJ per mole of atoms (quoted by Wikipedia).", "Measured on K2CO3 (monoclinic, P21/c): density 2.428 g/cm³ (292 K).", "Measured on K2CO3 (P21/c): density 2.42 g/cm³ (293 to 298 K).", "Measured on K2CO3 (P21/c): density 2428 kg/m³ (293 K).", "Measured on K2CO3 (P21/c): formation enthalpy -1145 kJ/mol (298 K).", "Measured on K2CO3 (monoclinic, P21/c): formation enthalpy -1150 kJ/mol.", "Measured on K2CO3 (P21/c): formation enthalpy -1146 kJ/mol (298 K).", "Measured on K2CO3 (P21/c): volume 15.66 Å³/atom (diffraction).", "Measured on K2CO3 (P21/c): volume 15.71 Å³/atom (diffraction)."], "structure": {"cell": {"a": 5.741, "c": 6.829}, "sites": [["K", "2a", 0, 0, 0], ["K", "2c", "1/3", "2/3", 0.25], ["C", "2d", "1/3", "2/3", 0.75], ["O", "6h", 0.7965, 0.593, 0.25]], "relaxed_in": "r²SCAN", "before_relaxation": {"source": "a calculated one from the Materials Project", "space_group": "P6_3/mmc", "cell": {"a": 5.742, "c": 6.816}, "sites": [["K", "2a", 0, 0, 0], ["K", "2c", "1/3", "2/3", 0.25], ["C", "2d", "1/3", "2/3", 0.75], ["O", "6h", 0.7969, 0.5938, 0.25]]}}, "notes_on_the_results": {"notes": ["The crystal lies 15 meV per atom above another structure of this formula, a measured one (COD 9009644) in space group P2_1/c. That structure has a formation energy of −1.914 eV per atom and 15.6 Å³ per atom, and is listed with 24 atoms in its primitive cell. On its own mesh of k-points, that structure's gap is 4.5 eV in r²SCAN.", "The relaxed crystal is itself among the listed phases, one from the Materials Project, and the Materials Project or the COD lists a sample in its space group.", "No moments survive from a start with parallel spins.", "The band gap is direct, at Γ."]}, "run_times": {"relaxation_and_ground_state": ["r²SCAN single point, 2 runs (12 atoms): 6 s (4×4×4 k-mesh, spin-polarised) and 6 s (294 k-points) on 4 vCPUs.", "r²SCAN relaxation (12 atoms, 4×4×4 k-mesh, 4 steps): 5 s on 4 vCPUs (Intel Xeon 6975P-C).", "r²SCAN single point with band energies, 2 runs (12 atoms, 4×4×4 k-mesh): 6 s (bands at 3 k-points) and 16 s (bands at 52 k-points) on 4 vCPUs (Intel Xeon).", "Together these used 2.6 vCPU-minutes."]}}